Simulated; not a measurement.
{"formula": "Y3Rh2AgIn3", "space_group": "P-62m", "property": "surface energy and work function", "of": {"face": "(1 0 -1 0)", "terminations": ["YAgIn, with In at 1.78 Å beneath it as cut", "In, with Rh at 0.44 Å beneath it as cut"]}, "method": {"name": "r²SCAN on a slab", "program": "dft", "known_error": "In our r²SCAN tests, work functions were 0.2 eV too low on average and up to 0.7 (37 faces of 16 crystals), and five elements' mean surface energies within 21% of measurement; compounds' are untested."}, "notes": ["The surface stress is rough: in our test on one face of a metal, it went from 0.8 to 1.9 N/m with the mesh and the thickness.", "The slab's two sides differ, so its energy and stress are their means, and any pair of numbers is in the order of the terminations.", "The slab is bare and stoichiometric. A learned potential (PET-OMat) chose its cut and starting positions, from which r²SCAN relaxed it, with its middle held. A reconstruction may have been missed, and no other thickness was tried."], "values": {"mean_surface_energy_J_per_m2": 1.2, "work_function_eV": [3.81, 4.03], "mean_tensile_surface_stress_averaged_over_directions_N_per_m": 0.9, "outer_atoms_move_out_from_slab_middle_A": [{"Y": -0.31, "Ag": 0.11, "In": 0.04}, {"In": 0.1}]}, "structure": {"cell": {"a": 7.674, "c": 3.837}, "sites": [["Y", "3f", 0.4119, 0, 0], ["Rh", "2d", "1/3", "2/3", 0.5], ["Ag", "1a", 0, 0, 0], ["In", "3g", 0.7323, 0, 0.5]], "relaxed_in": "r²SCAN", "starting_structure": "a calculated one from the Open Quantum Materials Database", "slab": {"atoms": 18, "thickness_A": 13.3, "surface_cell": {"a": 3.84, "b": 7.67, "gamma": 90.0}}}, "ground_state": {"method": "r²SCAN", "program": "dft", "energy_above_hull_meV_per_atom": 13, "magnetic_order": "none"}, "notes_on_the_results": {"notes": ["The cut breaks 13.6 Y–In (3.38 Å), 6.8 Ag–In (2.81 Å), 6.8 Y–Rh (3.01 Å), 3.4 Rh–In (2.84 Å) and 3.4 Y–Ag (3.16 Å) bonds per nm², for the two new faces together.", "Another cut of this face gives 1.22 J/m²."]}, "run_times": {"this_property": ["The learned potential PET-OMat, first guess at the structure, which DFT may not use (9 atoms): 9 s on 4 vCPUs (AMD EPYC).", "The learned potential PET-OMat, screening and relaxations of candidate slabs, 3 runs (at most 112 atoms): from 39 s (1 face) to 3.4 min (9 faces) on 16 vCPUs (AMD EPYC), summing to 4.9 min.", "r²SCAN relaxation in a fixed cell, 6 runs (cell with vacuum): from 29 s (18 atoms, 50 k-points, 6 steps) to 8.1 min (72 atoms, 15 k-points, 5 steps) on 16 vCPUs, summing to 15 min.", "r²SCAN single point, 8 runs: from 31 s (18 atoms, 600 k-points) to 3.9 min (72 atoms, 28 k-points, cell with vacuum) on 16 vCPUs, summing to 14 min.", "r²SCAN single point, 3 runs (9 atoms): from 4.2 min (1,200 k-points) to 4.4 min (1,176 k-points) on 4 vCPUs (Intel Xeon), summing to 13 min.", "Together these used 9.9 vCPU-hours.", "These runs were for 6 cuts of its faces together."]}}